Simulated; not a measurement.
{"formula": "CaLaAsTe", "space_group": "R3m", "property": "large polarons", "method": {"name": "r²SCAN+rVV10, by Fröhlich's model and Feynman's solution of it, from the band masses, the Born charges and the vibrations at Γ, with the response to a field in r²SCAN", "program": "dft", "known_error": "In our tests on six simple semiconductors and halides, the electrons' coupling lay within 20% of the value that follows from measurements in five (listed by Devreese, arXiv:cond-mat/0004497) and was half of it in CuCl (whose measured phonon we took from memory), and holes, edges of d or f bands and compounds of Pb, Bi or Po weren't tested."}, "notes": ["Spin–orbit coupling is left out. Where an edge is made of the levels of As or Te, other than s levels, it can change that carrier's mass severalfold, and the other values change with the mass.", "Masses are in electron masses, at the polar phonons' energy from each band edge, and α is the Fröhlich coupling. The model leaves out short-range forces, which can trap a carrier whatever its α.", "Here k is in the reciprocal vectors of the cell that is given.", "The remaining notes are on the crystal's structure and ground state.", "Without spin–orbit coupling, a narrow gap in r²SCAN+rVV10 of a compound of Sb, Te, Hg or Tl can be too wide as well as too narrow.", "With spin–orbit coupling a gap in r²SCAN+rVV10 is usually too narrow, so it needn't be nearer the real one than the gap without."], "caution": "Some of these results are doubtful; see the notes after them.", "structure": {"cell": {"a": 4.428, "c": 21.755}, "sites": [["Ca", "3a", 0, 0, 0], ["La", "3a", 0, 0, 0.4823], ["As", "3a", 0, 0, 0.7434], ["Te", "3a", 0, 0, 0.2449]], "relaxed_in": "r²SCAN+rVV10", "starting_structure": "a calculated one from the Alexandria database"}, "values": {"electron_frohlich_coupling": 0.889, "electron_polaron_binding_meV": 23, "electron_polaron_mass_m_e": 0.44, "hole_frohlich_coupling": 1.07, "hole_polaron_binding_meV": 27, "hole_polaron_mass_m_e": 0.75, "mean_longitudinal_polar_phonon_meV": 25}, "ground_state": {"method": "r²SCAN+rVV10", "program": "dft", "energy_above_hull_meV_per_atom": 53, "magnetic_order": "none"}, "notes_on_the_results": {"notes": ["ε∞ is 8.61 and ε₀ is 17.4, and 1/ε∞ − 1/ε₀, as a mean over directions, is 0.0586. The longitudinal polar modes that screen most lie between 17 and 29 meV.", "Electrons, at the zone-boundary point k = (0, 0.5, 1): the conductivity mass is 0.36, and α uses ⟨√m⟩² = 0.42. Summed over the polar modes, α is 0.89, and with a mean phonon of 25 meV the length √(ħ/2mω) is 19.0 Å. The polaron is bound by 22.7 meV, and its mass is 0.44. With the band's anisotropy, the coupling is taken to add to the polaron's mass as α = 1.05 would in a round band. By direction and band, the masses run from about 0.25 to 1.7 or more, so one mass stands for them only roughly.", "Holes, at Γ: the conductivity mass is 0.62, and α uses ⟨√m⟩² = 0.60, over 2 bands. Summed over the polar modes, α is 1.07, and with a mean phonon of 25 meV the length √(ħ/2mω) is 15.8 Å. The polaron is bound by 27.3 meV, and its mass is 0.75.", "With so narrow a calculated gap, ε∞ and a light band's mass can be far off, and the polarons' values with them."]}, "run_times": {"this_property": ["r²SCAN+rVV10 finite-difference Γ-point phonons with their ground state (4 atoms, 108 k-points): 27 s on 4 vCPUs (AMD EPYC).", "r²SCAN DFPT permittivity and Born charges with their ground state (4 atoms, 108 k-points, 256-point k-mesh for the density and further k-points of its own for the field's response): 84 s on 4 vCPUs (AMD EPYC).", "r²SCAN+rVV10 single point with band energies, 2 runs (4 atoms, 108 k-points): 7 s (bands at 98 k-points) and 8 s (bands at 56 k-points) on 4 vCPUs (AMD EPYC).", "Together these used 8.4 vCPU-minutes."]}}